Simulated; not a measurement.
{"formula": "Li4As2O7", "space_group": "P-1", "property": "Seebeck coefficient against doping and temperature", "of": {"carriers": "electrons"}, "method": {"name": "Boltzmann equation at a constant relaxation time, on HSE06's bands with spin–orbit coupling, as our own script fitted them to its levels and r²SCAN's", "program": "The DFT code and BoltzTraP2 26.3.1", "known_error": "In our only tests with gaps over 1 eV in r²SCAN, on three oxides and TiCoSb, whose gaps reach 2.2 eV, it fell short of all 14 measured coefficients, typically by a third."}, "notes": ["BoltzTraP2 interpolated the bands from 166 k-points that symmetry leaves distinct, and misses further points near the edges by about 2 meV.", "Each mass is that of one parabolic band with as many electrons and the same conductivity or Seebeck coefficient.", "The values without an axis are for grains of all orientations side by side. In so low a symmetry the axes are the conductivity's principal ones, which are found anew at each doping and temperature.", "While one sign of carrier conducts, the coefficient depends on how the relaxation time changes with energy, and not on its length. The second set of values has scattering in proportion to the density of states, which in doped crystals missed measurements by more, nearly always falling short, and sometimes had the wrong sign.", "The highest power factor is sought among the dopings of 10¹⁷ to 10²¹ per cm³ that give the coefficient the carriers' own sign, and leave the Fermi level within 0.5 eV of the gap.", "Doping only moves the Fermi level in the static crystal's bands, which is crude at 10²¹ per cm³. Phonon drag and polarons are left out, and whether the crystal can be so doped or so heated isn't calculated.", "The remaining notes are on the crystal's structure and ground state.", "The gap in r²SCAN is typically 20 to 30% too narrow, by our tests."], "caution": "Some of these results are doubtful; see the notes after them.", "structure": {"cell": {"a": 5.272, "b": 7.855, "c": 8.142, "alpha": 63.48, "beta": 89.63, "gamma": 89.53}, "sites": [["Li", "2i", 0.1827, 0.3669, 0.0193], ["Li", "2i", 0.1898, 0.5245, 0.5963], ["Li", "2i", 0.3113, 0.2375, 0.4552], ["Li", "2i", 0.3145, 0.8173, 0.7463], ["As", "2i", 0.1821, 0.945, 0.3235], ["As", "2i", 0.3193, 0.6512, 0.1756], ["O", "2i", 0.1303, 0.052, 0.6528], ["O", "2i", 0.1786, 0.4944, 0.3702], ["O", "2i", 0.1923, 0.6374, 0.9935], ["O", "2i", 0.2459, 0.8821, 0.1443], ["O", "2i", 0.3108, 0.1618, 0.2495], ["O", "2i", 0.3234, 0.7793, 0.5123], ["O", "2i", 0.3682, 0.3776, 0.814]], "relaxed_in": "r²SCAN", "starting_structure": "a calculated one from the Materials Cloud three-dimensional crystals database, as copied in the data set Massive Atomic Diversity"}, "values": {"net_doping_per_cm3": [1e+18, 1e+19, 1e+20, 1e+21], "seebeck_coefficient_microvolt_per_K": {"300 K": [-427, -235, -81, null], "600 K": [-518, -322, -143, null], "900 K": [-572, -375, -188, null]}, "seebeck_coefficient_with_scattering_by_density_of_states_microvolt_per_K": {"300 K": [-377, -190, -52, null], "600 K": [-468, -272, -101, null], "900 K": [-519, -323, -140, null]}, "seebeck_coefficient_by_axis_microvolt_per_K": {"best conducting": {"300 K": [-428, -235, -81, null], "600 K": [-519, -322, -144, null], "900 K": [-573, -376, -189, null]}, "second": {"300 K": [-427, -235, -81, null], "600 K": [-518, -321, -142, null], "900 K": [-571, -374, -187, null]}, "third": {"300 K": [-427, -235, -80, null], "600 K": [-518, -321, -142, null], "900 K": [-571, -374, -187, null]}}, "conductivity_over_relaxation_time_1e18_per_ohm_m_s": {"300 K": [0.046, 0.46, 4.4, null], "600 K": [0.045, 0.45, 4.3, null], "900 K": [0.043, 0.43, 4.2, null]}, "conductivity_over_relaxation_time_by_axis_1e18_per_ohm_m_s": {"best conducting": {"300 K": [0.056, 0.55, 5.3, null], "600 K": [0.054, 0.53, 5.2, null], "900 K": [0.052, 0.52, 5.0, null]}, "second": {"300 K": [0.042, 0.42, 4.0, null], "600 K": [0.041, 0.41, 3.9, null], "900 K": [0.039, 0.39, 3.8, null]}, "third": {"300 K": [0.041, 0.41, 3.9, null], "600 K": [0.04, 0.4, 3.8, null], "900 K": [0.038, 0.38, 3.7, null]}}, "fermi_level_above_the_conduction_band_bottom_eV": {"300 K": [-0.06, 0.0, 0.12, null], "600 K": [-0.18, -0.06, 0.1, null], "900 K": [-0.32, -0.14, 0.07, null]}, "conductivity_mass_in_electron_masses": {"300 K": [0.61, 0.61, 0.64, null], "600 K": [0.63, 0.63, 0.66, null], "900 K": [0.66, 0.66, 0.68, null]}, "seebeck_mass_in_electron_masses": {"300 K": [0.6, 0.6, 0.61, null], "600 K": [0.6, 0.61, 0.61, null], "900 K": [0.61, 0.61, 0.62, null]}, "highest_power_factor_over_relaxation_time_1e10_W_per_m_K2_s": {"300 K": 3.2, "600 K": 8.8, "900 K": 16}, "doping_at_that_power_factor_per_cm3": {"300 K": 4e+19, "600 K": 1e+20, "900 K": 2e+20}, "seebeck_coefficient_at_that_power_factor_microvolt_per_K": {"300 K": -130, "600 K": -135, "900 K": -137}, "gap_of_these_bands_eV": 6.0}, "ground_state": {"method": "r²SCAN", "program": "dft", "energy_above_hull_meV_per_atom": 8, "magnetic_order": "none"}, "notes_on_the_results": {"notes": ["The bands are r²SCAN's, corrected by a fit to HSE06's own levels at 40 k-points. Near the edges the fit misses a point that is left out of it by about 2 meV, on average.", "The bands have a gap of 6.00 eV, against a gap of 4.73 eV in r²SCAN with spin–orbit coupling.", "Within 0.3 eV of their bottom, the conduction bands have minima at Γ (one valley).", "A null Seebeck coefficient at one doping is where the Fermi level would lie over 0.5 eV beyond the gap, which wasn't calculated."]}, "run_times": {"this_property": ["r²SCAN+SOC single point with band energies, 6 runs (26 atoms, 36 k-points): from 18 s (bands at 7 k-points) to 60 s (bands at 93 k-points) on 16 vCPUs (AMD EPYC), summing to 3.2 min.", "Gaussian-process model of a hybrid's correction to the bands, 3 runs: 1 to 3 s each on 4 vCPUs (Intel Xeon), summing to 6 s.", "HSE06+SOC single point with band energies, 3 runs (26 atoms, 18 k-points, light settings): from 77 s to 87 s (both of those: bands at 9 k-points) on 32 vCPUs, summing to 4.1 min.", "BoltzTraP2, band interpolation and Boltzmann transport (26 atoms, 18 bands, 166 irreducible k-points): 7 s on 4 vCPUs (Intel Xeon).", "BoltzTraP2, band interpolation and search for valleys (26 atoms, 18 bands, 166 irreducible k-points): 3 s on 4 vCPUs (Intel Xeon).", "Together these used 3.1 vCPU-hours."]}}